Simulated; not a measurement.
{"material": "amorphous W₆₈Ta₂₁Si₁₁", "family": "amorphous metals", "design": {"base": "W", "second": "Si", "second_percent": 11, "third": "Ta", "third_percent": 21, "fourth": null, "fourth_percent": 0}, "nominal_atomic_percent": {"Si": 11.0, "Ta": 21.0, "W": 68.0}, "method": "One cell of this glass, which learned potentials quenched from the melt and DFT then relaxed. One cell's values scatter about the glass's. So fast a quench leaves more disorder than a real glass has, and the composition may really crystallise or unmix. VASP then calculated the cells in r²SCAN at one k-point, without spin. A cell counts as relaxed if no force is over 0.15 eV/Å. For the moduli, our DFT code relaxed the atoms of this cell further, to a tolerance of 0.01 eV/Å, in r²SCAN at one k-point, at VASP's volume and with spin treated as in VASP. No atom moved by more than 0.01 Å. Our DFT code then relaxed the atoms again under each of six strains, at ±1%. A cell gives no moduli if an atom then moves by over 0.15 Å. One k-point is coarse for a metal, so a finer mesh could move the moduli either way. The moduli are Voigt's averages, an upper bound. Neighbours are counted within the mean of their solid-angle shells, and their means are over the atoms. The mean bond length averages each kind of bond's median. The formation energy is from the elements' crystals and molecules, whose runs had their own cutoff and k-meshes, with no correction.", "check_against_measurements": {"summary": "Against measurements on amorphous metals, this method's mean error, and its root-mean-square error in a change, were: density 3% high and 9% (31 cases); Young's modulus 9% low and 17% (58 cases, and 2 with no value). Over amorphous materials of all sorts, they were 1% high and 2% for 50 bond lengths, and 1% high and 13% for 53 coordination numbers. No formation energy or thermal conductivity was compared. Magnetisations were compared almost only for alloys rich in Fe, Co and Ni. The spins start parallel, so a dilute alloy can keep a moment here and really be no ferromagnet, as Co₄₅Y₅₅ did, with 0.12 T. Moduli for which DFT relaxed the atoms under strain, as here, weren't compared with measurements. In those that were, a learned potential proposed how the atoms shift, which relaxes them less fully, and so gives stiffer values. So this record's method is probably further below measured moduli, on average, than that comparison shows.", "properties": {"density": {"bar": "missed, with an error in a change of 9%, against a bar of 5.5% and 80% for predicting no change", "least_change_taken_as_resolved": "10%"}, "Young's modulus": {"bar": "unchecked", "least_change_taken_as_resolved": "22%"}}}, "atoms_in_the_cell": {"Si": 11, "Ta": 22, "W": 70}, "density_g_per_cm3": 16.734, "youngs_modulus_gpa": 179.562, "mean_coordination": 12.699, "mean_bond_length_angstrom": 2.889, "formation_energy_ev_per_atom": 0.215, "bulk_modulus_gpa": 247.013, "shear_modulus_gpa": 65.113, "failures": [], "structure_from_the_learned_potential": {"cubic_cell_side_angstrom": 11.926, "positions_angstrom": {"Si": [[0.69, 9.127, 1.564], [9.843, 7.91, 7.368], [0.425, 1.284, 5.044], [6.992, 6.534, 1.52], [3.323, 10.542, 3.966], [6.684, 2.224, 7.605], [0.769, 4.985, 1.954], [3.74, 8.049, 3.49], [10.682, 0.992, 2.578], [10.02, 11.353, 9.659], [9.407, 10.729, 6.926]], "Ta": [[10.377, 2.051, 10.448], [3.464, 5.75, 7.072], [9.288, 6.581, 11.877], [10.773, 10.183, 3.171], [8.801, 3.733, 8.22], [5.159, 2.599, 2.372], [2.917, 1.573, 4.031], [10.258, 7.762, 4.879], [4.492, 1.109, 8.566], [1.253, 5.683, 9.115], [1.112, 8.582, 4.061], [3.431, 10.049, 10.579], [4.031, 6.649, 9.81], [6.712, 6.641, 10.553], [4.738, 7.679, 0.408], [2.255, 8.313, 8.481], [6.981, 11.845, 6.15], [11.896, 9.42, 6.889], [7.671, 1.367, 3.271], [5.596, 7.358, 7.6], [5.718, 4.296, 9.053], [10.474, 9.16, 0.058]], "W": [[9.021, 5.107, 5.627], [4.744, 5.605, 2.335], [6.384, 4.686, 6.489], [1.749, 0.917, 10.112], [0.287, 10.146, 9.698], [8.76, 8.26, 2.525], [3.096, 8.688, 5.986], [11.621, 0.169, 7.703], [1.125, 11.58, 2.772], [1.289, 10.946, 0.015], [4.923, 10.204, 7.92], [9.226, 1.184, 7.855], [10.805, 11.814, 0.278], [11.249, 7.133, 2.287], [6.503, 1.083, 0.782], [7.174, 1.964, 10.156], [4.108, 2.949, 6.819], [0.904, 6.923, 6.488], [6.115, 8.691, 2.778], [3.839, 2.37, 11.278], [5.606, 10.431, 0.755], [6.098, 9.262, 10.051], [7.553, 8.726, 0.242], [4.071, 11.796, 5.983], [0.494, 3.043, 3.377], [7.543, 9.114, 7.254], [10.894, 2.942, 6.076], [2.228, 7.026, 1.714], [1.017, 1.72, 1.006], [1.759, 8.14, 11.215], [0.04, 2.997, 8.529], [3.179, 9.669, 1.664], [11.53, 5.373, 4.441], [7.453, 11.43, 8.791], [10.926, 5.434, 7.353], [2.277, 5.991, 4.174], [9.868, 0.339, 4.943], [1.913, 1.528, 7.126], [8.286, 2.524, 5.664], [0.147, 6.23, 11.791], [8.202, 4.21, 10.887], [8.356, 6.295, 8.538], [5.715, 2.047, 5.058], [8.293, 10.898, 1.948], [6.916, 4.408, 3.949], [1.437, 11.102, 5.439], [10.569, 4.07, 0.855], [4.035, 4.133, 4.524], [7.545, 4.01, 1.487], [0.96, 3.515, 11.101], [2.846, 3.555, 9.074], [5.527, 11.595, 3.316], [9.087, 5.764, 2.969], [5.094, 6.597, 4.91], [5.571, 9.413, 5.297], [5.36, 4.499, 11.835], [9.727, 3.222, 3.408], [1.453, 4.088, 6.33], [10.61, 4.873, 10.017], [2.831, 3.629, 1.784], [8.102, 11.313, 11.337], [7.543, 7.274, 5.187], [11.236, 7.552, 9.439], [8.897, 8.891, 9.667], [2.275, 10.972, 7.972], [5.261, 11.915, 10.626], [2.851, 5.319, 11.692], [3.541, 0.463, 1.076], [8.13, 10.128, 4.487], [9.034, 1.874, 0.79]]}}, "structure_relaxed_by_dft": {"cubic_cell_side_angstrom": 11.941, "positions_angstrom": {"Si": [[0.671, 9.149, 1.571], [9.882, 7.85, 7.437], [0.466, 1.292, 5.085], [6.981, 6.497, 1.486], [3.262, 10.603, 3.926], [6.695, 2.186, 7.585], [0.699, 5.088, 2.201], [3.73, 8.073, 3.509], [10.678, 1.06, 2.488], [10.061, 11.3, 9.659], [9.478, 10.765, 6.808]], "Ta": [[10.425, 2.002, 10.496], [3.49, 5.761, 7.121], [9.309, 6.573, 11.884], [10.711, 10.207, 3.077], [8.787, 3.688, 8.277], [5.126, 2.629, 2.33], [2.924, 1.553, 3.97], [10.181, 7.868, 4.896], [4.52, 1.131, 8.578], [1.254, 5.704, 9.174], [1.071, 8.636, 4.115], [3.439, 10.056, 10.574], [4.115, 6.748, 9.802], [6.729, 6.567, 10.613], [4.723, 7.697, 0.42], [2.268, 8.312, 8.499], [7.01, 11.88, 6.085], [0.003, 9.403, 7.0], [7.659, 1.371, 3.266], [5.753, 7.324, 7.596], [5.663, 4.239, 9.107], [10.474, 9.149, 0.032]], "W": [[8.999, 5.135, 5.626], [4.69, 5.664, 2.365], [6.369, 4.626, 6.486], [1.82, 0.92, 10.123], [0.373, 10.182, 9.691], [8.746, 8.276, 2.526], [3.1, 8.716, 5.997], [11.67, 0.162, 7.693], [1.037, 11.637, 2.825], [1.315, 10.988, 0.024], [4.99, 10.168, 7.845], [9.242, 1.155, 7.83], [10.796, 11.738, 0.308], [11.224, 7.158, 2.348], [6.494, 1.111, 0.707], [7.189, 1.903, 10.093], [4.123, 2.931, 6.799], [0.874, 6.887, 6.534], [6.098, 8.698, 2.773], [3.802, 2.405, 11.244], [5.594, 10.439, 0.712], [6.068, 9.253, 10.04], [7.514, 8.713, 0.256], [4.094, 11.789, 5.945], [0.407, 2.999, 3.373], [7.657, 9.132, 7.112], [10.929, 3.009, 6.08], [2.229, 7.051, 1.739], [1.028, 1.718, 0.987], [1.793, 8.145, 11.264], [0.057, 3.004, 8.551], [3.146, 9.709, 1.654], [11.486, 5.414, 4.519], [7.445, 11.382, 8.72], [10.92, 5.401, 7.407], [2.265, 6.054, 4.241], [9.953, 0.408, 4.878], [1.929, 1.533, 7.152], [8.344, 2.524, 5.672], [0.175, 6.213, 11.885], [8.236, 4.137, 10.914], [8.435, 6.251, 8.671], [5.703, 2.089, 5.028], [8.22, 10.89, 1.851], [6.899, 4.397, 3.966], [1.449, 11.115, 5.502], [10.66, 3.999, 0.823], [3.971, 4.132, 4.525], [7.576, 3.982, 1.505], [0.995, 3.499, 11.096], [2.848, 3.545, 9.02], [5.499, 11.609, 3.279], [9.099, 5.767, 2.962], [5.075, 6.566, 4.965], [5.565, 9.417, 5.242], [5.388, 4.503, 0.034], [9.694, 3.262, 3.392], [1.459, 4.149, 6.399], [10.669, 4.872, 10.081], [2.755, 3.72, 1.815], [8.088, 11.283, 11.256], [7.521, 7.269, 5.134], [11.288, 7.631, 9.494], [8.729, 8.716, 9.69], [2.354, 10.998, 7.976], [5.234, 11.94, 10.648], [2.89, 5.3, 11.701], [3.536, 0.494, 1.08], [8.088, 10.139, 4.407], [8.983, 1.846, 0.742]]}}, "run_times": ["tight r²SCAN relaxation in our DFT code, 6 runs (97 to 103 atoms): 40 to 116 s each on 16 vCPUs (AMD EPYC, Intel Xeon).", "r²SCAN relaxations in our DFT code at a strain of each sign, 31 runs (97 to 103 atoms): 52 to 222 s each on 16 vCPUs (AMD EPYC, Intel Xeon)."]}